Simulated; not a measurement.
{"material": "amorphous Sb₇Se₈₄S₉", "family": "selector and phase-change alloys", "design": {"base": "Se", "second": "Sb", "second_percent": 7, "third": "S", "third_percent": 9, "fourth": null, "fourth_percent": 0}, "nominal_atomic_percent": {"S": 9.0, "Sb": 7.0, "Se": 84.0}, "method": "One cell of this glass. A learned potential (a NEP) made a melt of about 100 atoms at 1400 K. The DFT code then cooled it on r²SCAN+rVV10's own forces, from 1200 to 300 K at 14 K/ps under 0.3 GPa, at Γ, with large-core PAW datasets, a cutoff of 300 eV, a smearing of 0.15 eV, steps of 7 fs and a loose convergence of the electrons. It then relaxed the atoms and the volume at 0 K, with its usual datasets. One cell's values scatter about the glass's. The load was chosen to bring six trial glasses near their measured densities when a learned potential cooled them. So fast a quench leaves more disorder than a real glass has, and the composition may really crystallise or unmix. The DFT code calculated the cells in r²SCAN+rVV10 at Γ, without spin. A cell counts as relaxed if no force is over 0.15 eV/Å. A learned potential proposes how the ions follow a strain or a field, and directions in which it slides are pinned. That can leave one cell's modulus a fifth too high. The moduli are Voigt's averages, an upper bound. Neighbours are counted within 0.4 Å of the sum of their covalent radii but not across four-membered rings, and their means are over the atoms. The mean bond length averages each kind of bond's median. The formation energy is from the elements' crystals, in the same build and at the same cutoff but on their own k-meshes, with no correction. The electrons' responses are plain r²SCAN's. ε∞ and the Born charges are by perturbation theory, on a shifted 2×2×2 mesh. The spectrum is the DFT code's, of independent electrons on a 2×2×2 mesh, with the empty bands raised by HSE06's shift. Tauc's line is fitted where α is 100,000 to 400,000 per cm. The index is at 1550 nm, from that spectrum alone. The index leaves out the defects' absorption, below the Tauc gap or under 0.25 eV in r²SCAN. From that cut up to the foot of the range of Tauc's fit, or to 0.2 eV above the cut if that is higher, ε₂ is capped by a curve of Tauc's form, (1 − cut/E)², which is scaled to meet the spectrum there, so that ε₂ falls to zero with no step. That shape is a choice. The cut, and the share of ε₂ that the cap keeps, are the whole glass's. A nearly gapless cell's index can be a fifth from the others'. In plain r²SCAN this cell's gap is 1.36 eV at Γ, but 1.26 eV on the spectrum's mesh, so a gap at Γ overstates its band gap.", "check_against_measurements": "None of these values has been checked against measurements.", "atoms_in_the_cell": {"S": 9, "Sb": 6, "Se": 82}, "density_g_per_cm3": 4.094, "youngs_modulus_gpa": null, "mean_coordination": 2.062, "mean_bond_length_angstrom": 2.379, "formation_energy_ev_per_atom": 0.044, "static_dielectric_constant": 7.942, "refractive_index": 2.571, "tauc_gap_ev": 1.675, "bulk_modulus_gpa": null, "shear_modulus_gpa": null, "electronic_dielectric_constant": 6.761, "hse06_gap_between_levels_at_gamma_ev": 1.939, "failures": [], "structure_relaxed_by_dft": {"cubic_cell_side_angstrom": 14.486, "positions_angstrom": {"S": [[0.587, 13.097, 13.121], [0.279, 7.041, 4.966], [7.212, 14.308, 4.669], [8.63, 13.461, 3.334], [7.036, 9.948, 6.793], [9.816, 8.882, 14.048], [8.797, 5.311, 0.372], [14.385, 10.162, 0.52], [7.354, 11.059, 8.436]], "Sb": [[6.534, 6.082, 6.254], [12.5, 2.359, 4.509], [12.442, 8.111, 8.356], [13.343, 11.376, 13.111], [13.616, 0.546, 13.595], [10.072, 1.024, 11.829]], "Se": [[6.652, 2.674, 13.559], [3.85, 9.777, 12.869], [2.628, 7.942, 10.04], [8.187, 4.872, 7.92], [11.304, 11.916, 5.285], [12.372, 14.442, 11.39], [12.384, 3.711, 11.784], [2.972, 12.866, 1.034], [0.584, 10.888, 9.513], [1.51, 12.109, 6.426], [0.018, 5.607, 9.854], [5.972, 8.544, 13.495], [9.243, 11.551, 4.174], [11.839, 5.404, 13.289], [3.019, 2.116, 8.893], [13.733, 2.977, 2.306], [9.311, 10.56, 9.532], [1.062, 6.112, 3.08], [1.376, 6.914, 8.356], [0.69, 3.778, 13.881], [9.869, 6.806, 10.939], [6.804, 4.26, 9.72], [7.419, 9.377, 11.963], [10.513, 3.223, 10.446], [3.86, 5.618, 13.698], [14.305, 0.187, 8.383], [5.79, 8.226, 7.599], [11.669, 13.816, 0.417], [3.254, 1.367, 12.61], [13.434, 8.226, 0.036], [3.953, 7.194, 4.369], [12.739, 10.905, 3.763], [11.602, 8.386, 10.863], [12.028, 3.969, 7.645], [2.045, 0.474, 1.533], [10.587, 12.511, 9.142], [12.431, 14.253, 2.597], [7.872, 7.803, 10.183], [3.775, 12.709, 6.14], [4.788, 8.423, 2.543], [4.26, 11.419, 4.222], [5.393, 12.949, 11.46], [6.595, 1.931, 9.854], [1.563, 5.963, 13.632], [3.126, 8.733, 5.943], [4.274, 3.73, 3.25], [8.987, 14.131, 9.848], [8.955, 12.363, 13.022], [12.489, 4.737, 5.446], [4.641, 6.766, 10.227], [11.153, 8.036, 5.058], [13.117, 10.651, 8.187], [0.965, 9.109, 4.943], [10.774, 4.268, 0.571], [11.312, 8.263, 1.064], [4.187, 4.831, 11.523], [4.432, 10.754, 10.926], [10.176, 2.396, 3.325], [8.955, 2.975, 5.276], [8.458, 7.816, 2.58], [1.82, 0.152, 9.556], [6.801, 9.291, 3.372], [0.259, 14.06, 6.123], [10.274, 8.851, 7.116], [4.769, 3.041, 5.449], [13.544, 5.329, 2.135], [4.316, 4.872, 6.878], [0.156, 9.728, 11.49], [3.528, 1.896, 0.318], [6.357, 4.319, 2.339], [9.512, 6.557, 4.271], [5.076, 1.235, 8.181], [7.894, 4.764, 13.001], [6.589, 12.827, 13.393], [14.146, 3.657, 8.635], [7.27, 2.412, 1.269], [4.867, 12.767, 2.401], [1.189, 2.586, 11.968], [9.377, 10.976, 0.344], [9.592, 1.504, 6.914], [7.957, 14.149, 6.667], [14.114, 12.739, 3.045]]}}, "notes_on_the_results": {"why_null": "Values of youngs_modulus_gpa, bulk_modulus_gpa and shear_modulus_gpa that aren't known to be sound are left out."}, "run_times": ["melt and quench on a learned NEP in LAMMPS, and an anneal on PET-MAD-S 1.6, of which only 4 hot melts are used here, 6 runs (97 to 103 atoms): 910 to 1,415 s each on 4 vCPUs (AMD EPYC).", "r²SCAN+rVV10 dynamics in the DFT code, for one of a quench's four stages, 16 runs (97 to 103 atoms): 248 to 455 s each on one H100.", "r²SCAN+rVV10 relaxation, 4 runs (97 to 103 atoms): 298 to 697 s each on 8 vCPUs (Intel Xeon).", "r²SCAN optical spectrum and HSE06 levels in the DFT code, 4 runs (97 to 103 atoms): 260 to 391 s each on 16 vCPUs (AMD EPYC, Intel Xeon).", "r²SCAN+rVV10 elastic constants in the DFT code, with the ions' moves proposed by the learned potential PET-MAD-S 1.6, 4 runs (97 to 103 atoms): 219 to 288 s each on 16 vCPUs (AMD EPYC, Intel Xeon).", "r²SCAN response to a field in the DFT code, 4 runs (97 to 103 atoms): 21 to 24 s each on one H100.", "r²SCAN+rVV10 force constants in the DFT code, along moves proposed by the learned potential PET-MAD-S 1.6, 4 runs (97 to 103 atoms): 161 to 196 s each on 16 vCPUs (AMD EPYC, Intel Xeon)."]}